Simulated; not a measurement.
{"formula": "Rb3LaAc2Se6", "space_group": "C2/m", "property": "relaxed structure and formation energy", "method": {"name": "r²SCAN+rVV10", "program": "dft", "known_error": "On compounds with a large volume per atom in our tests, it missed measured formation enthalpies by 0.06 eV per atom and volumes by 1.7% on average."}, "notes": ["A learned potential took the relaxation's first steps, and DFT finished it. No distortion of lower symmetry was looked for, except any that an order of spins or orbitals brings, so the crystal may be unstable against one.", "The values with spin–orbit coupling rest on a further run, with no atom moved. All the others leave it out.", "The hull is built from a list of measured and predicted phases of these elements, in the same method. Most of those were relaxed by a learned potential and then loosely by DFT, which in a few left the potential's cell as it was.", "A label such as Rb1 counts that element's sites, in the structure's order.", "The formation energy is relative to bcc Rb, double hcp La, fcc Ac and trigonal Se.", "Our list of phases has no other structure of this formula, so none was compared.", "Actinium has no stable isotope, so this crystal is radioactive.", "The gap in r²SCAN+rVV10 is typically 20 to 30% too narrow, by our tests.", "With spin–orbit coupling a gap in r²SCAN+rVV10 is usually too narrow, so it needn't be nearer the real one than the gap without."], "values": {"formation_energy_eV_per_atom": -2.088, "energy_above_hull_meV_per_atom": 3, "cohesive_energy_eV_per_atom": 4.64, "band_gap_eV": 2.73, "gap_is_direct": false, "least_direct_gap_eV": 2.83, "density_g_per_cm3": 5.21, "volume_Å3_per_atom": 35.15, "magnetic_order": "none", "formation_energy_with_spin_orbit_eV_per_atom": -2.087, "band_gap_with_spin_orbit_eV": 2.59, "least_direct_gap_with_spin_orbit_eV": 2.73, "dimensions_of_bonding": 3, "is_polar": false, "nearest_neighbours_Å": {"La–Se": 3.04, "Ac–Se": 3.11, "Rb–Se": 3.46}, "neighbours": {"Rb1": "6 Se (2 at 3.47 and 4 at 3.53 Å) [RbSe₆ octahedron, angles 80 to 100°]", "Rb2": "6 Se (3 at 3.46, 2 at 3.47 and 1 at 3.52 Å) [RbSe₆ octahedron, angles 80 to 99°]", "La": "6 Se (2 at 3.04 and 4 at 3.05 Å) [LaSe₆ octahedron, angles 84 to 96°]", "Ac": "6 Se (3 at 3.11, 2 at 3.12 and 1 at 3.13 Å) [AcSe₆ octahedron, angles 85 to 95°]", "Se1": "1 La at 3.04 Å, 2 Ac at 3.11 Å and 3 Rb (2 at 3.46 and 1 at 3.52 Å)", "Se2": "3 Ac (2 at 3.12 and 1 at 3.13 Å) and 3 Rb at 3.47 Å", "Se3": "2 La at 3.05 Å, 1 Ac at 3.11 Å and 3 Rb (1 at 3.46 and 2 at 3.53 Å)"}, "lowest_mixture_of_other_formulas": [{"formula": "RbAcSe2", "space_group": "R-3m", "share_of_atoms": 0.667, "formation_energy_eV_per_atom": -2.092, "structure_is_by_analogy": true}, {"formula": "RbLaSe2", "space_group": "R-3m", "share_of_atoms": 0.333, "formation_energy_eV_per_atom": -2.088, "structure_is_from": "the Materials Project"}], "energy_above_that_mixture_meV_per_atom": 3}, "structure": {"cell": {"a": 20.514, "b": 4.533, "c": 9.479, "beta": 106.84}, "sites": [["Rb", "2a", 0, 0, 0], ["Rb", "4i", 0.333, 0, 0.6657], ["La", "2c", 0, 0, 0.5], ["Ac", "4i", 0.3346, 0, 0.1687], ["Se", "4i", 0.1549, 0, 0.6009], ["Se", "4i", 0.1752, 0, 0.0628], ["Se", "4i", 0.4928, 0, 0.28]], "relaxed_in": "r²SCAN+rVV10", "before_relaxation": {"source": "a calculated one from the Alexandria database", "space_group": "C2/m", "cell": {"a": 20.772, "b": 4.567, "c": 9.605, "beta": 107.27}, "sites": [["Rb", "2a", 0, 0, 0], ["Rb", "4i", 0.3333, 0, 0.6662], ["La", "2c", 0, 0, 0.5], ["Ac", "4i", 0.3344, 0, 0.1689], ["Se", "4i", 0.154, 0, 0.6026], ["Se", "4i", 0.1758, 0, 0.0604], ["Se", "4i", 0.4918, 0, 0.2822]]}}, "notes_on_the_results": {"notes": ["Through its 6 Se, La shares edges with 2 La and 4 Ac. Through its 6 Se, Ac shares edges with 2 La and 4 Ac. That count leaves out Rb.", "No moments survive from a start with parallel spins.", "The band gap is indirect, from Γ to the zone-boundary point k = (0.5, 0.5, 0). The least direct gap lies at a point near k = (0.67, 0, 0). Here k is in the reciprocal axes of the conventional cell."]}, "run_times": {"relaxation_and_ground_state": ["The learned potential PET-MAD, first guess at the structure, which DFT may not use (12 atoms): 11 s on 4 vCPUs (AMD EPYC).", "r²SCAN+rVV10 single point, 2 runs (12 atoms): 29 s (15 k-points) and 76 s (24 k-points, spin-polarised) on 4 vCPUs (Intel Xeon).", "r²SCAN+rVV10 relaxation, 2 runs (12 atoms): 51 s (96 k-points, 2 steps) and 2.1 min (24 k-points, 9 steps) on 16 vCPUs (Intel Xeon).", "r²SCAN+rVV10 single point with band energies, 2 runs (12 atoms, 24 k-points): 14 s (bands at 74 k-points) and 27 s (bands at 45 k-points) on 16 vCPUs.", "r²SCAN+rVV10 single point with band energies (12 atoms, 24 k-points, bands at 11 k-points): 39 s on 4 vCPUs (Intel Xeon).", "r²SCAN+rVV10+SOC single point with band energies, 2 runs (12 atoms, 15 k-points): 63 s (bands at 12 k-points) and 15 min (with a search for the band edges over many further k-points) on 16 vCPUs (Intel Xeon).", "Together these used 5.3 vCPU-hours."]}}